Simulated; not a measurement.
{"formula": "TlBiHgTe3", "space_group": "Cmcm", "property": "electric field gradients and quadrupole couplings", "method": {"name": "r²SCAN+rVV10", "program": "dft", "known_error": "These runs use's own PAW data, which differ from the ground state's."}, "notes": ["Spin–orbit coupling is left out, which can move the gradients at and beside Tl, Bi, Hg and Te. In our tests it moved some heavy elements' by next to nothing, and Bi's in Bi₂Se₃ by over half.", "We haven't compared a gradient at Tl and Hg with measurement, so the known error doesn't cover it.", "The remaining notes are on the crystal's structure and ground state.", "The ground state's two gaps alone don't show whether spin–orbit coupling has inverted the bands.", "Without spin–orbit coupling, the gap in r²SCAN+rVV10 of a compound of Pb, Bi or Po can be far wider than the real one, as it is in PbTe and Bi₂Te₃.", "With spin–orbit coupling a gap in r²SCAN+rVV10 is usually too narrow, unless the bands are inverted, so it needn't be nearer the real one than the gap without."], "caution": "Some of these results are doubtful; see the notes after them.", "values": {"sites": {"Tl": {"Vzz_1e21_V_per_m2": -2.65, "asymmetry": 0.07}, "Bi": {"Vzz_1e21_V_per_m2": 19.3, "asymmetry": 0.16, "Vzz_axis": "at 14° to its shortest bond (to Te)", "isotope": "209Bi", "quadrupole_coupling_size_MHz": 197, "highest_NQR_line_MHz": 32.7}, "Hg": {"Vzz_1e21_V_per_m2": -12.0, "asymmetry": 0.9, "isotope": "201Hg", "quadrupole_coupling_size_MHz": 112, "highest_NQR_line_MHz": 63.1}, "Te1": {"Vzz_1e21_V_per_m2": 7.41, "asymmetry": 0.16}, "Te2": {"Vzz_1e21_V_per_m2": 15.0, "asymmetry": 0.71}}}, "structure": {"cell": {"a": 4.548, "b": 14.716, "c": 11.721}, "sites": [["Tl", "4c", 0, 0.2439, 0.25], ["Bi", "4a", 0, 0, 0], ["Hg", "4c", 0, 0.5447, 0.25], ["Te", "4c", 0, 0.9195, 0.25], ["Te", "8f", 0, 0.3551, 0.5459]], "relaxed_in": "r²SCAN+rVV10", "starting_structure": "a calculated one from the Open Quantum Materials Database"}, "ground_state": {"method": "r²SCAN+rVV10", "program": "dft", "energy_above_hull_meV_per_atom": 21, "magnetic_order": "none"}, "notes_on_the_results": {"notes": ["The gradients are for atoms at rest. Vzz is the tensor's principal value of largest size. A coupling is the size of eQVzz/h, for the isotope's tabulated quadrupole moment Q (Stone, IAEA, INDC(NDS)-0833, 2021, and for Bi arXiv:2503.19488). A site's number counts its element's sites in the structure's order.", "By Löwdin's projections in the DFT code, Bi's p orbital along the axis of Vzz holds 0.82 electrons, and the two across it 0.88 each on average. These counts move charge from anions to cations, so they compare only between sites with like neighbours, and to about 0.03 electron. In our tests an imbalance of under 0.2 electron followed the gradient poorly.", "Where the asymmetry is near 1, Vzz's sign and axis say little."]}, "run_times": {"this_property": ["r²SCAN+rVV10 single point with electric field gradients (12 atoms, 120 k-points): 34 s on 4 vCPUs (Intel Xeon).", "r²SCAN+rVV10 single point (12 atoms, 120 k-points): 77 s on 4 vCPUs (Intel Xeon).", "Together these used 7.4 vCPU-minutes."]}}